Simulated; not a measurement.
{"formula": "CaH2", "space_group": "Pnma", "property": "point defect", "of": {"defect": "interstitial H"}, "method": {"name": "r²SCAN supercell at one k-point, searched from several starting structures in PBEsol, corrected for its size, and set against HSE06's band edges", "program": "VASP 6.6.1, with our DFT code for the band edges and the permittivity, and pydefect 0.10.1 for the correction", "known_error": "Hydrogen's levels were 0.07 eV from measured ones on average in eight semiconductors, though in wide gaps it came out deep where a shallow state is also seen; formation energies were 0.5 eV off for Schottky and Frenkel pairs, nearly all in halides, and a like calculation of neutral oxygen vacancies was 0.8 eV off."}, "notes": ["Charges from +1 to −1 were calculated, in a supercell of 72 atoms whose images lie 9.6 Å apart. There, at one mean-value k-point, away from Γ, VASP relaxed 14 defect structures with PBEsol, and then, with r²SCAN, the best at each charge that the defect held. A relaxation stops, often at its first step in the second functional, once it is predicted to gain under 4 meV more in the first or 8 meV in the second, and that gain is counted. One that runs out of steps may have up to 50 meV left. The size correction (after Kumagai and Oba) uses a static permittivity of 10.5 to 11.1 by axis.", "Only its likeliest places were calculated, so a lower one may have been missed. Only the nearest neighbours are listed, so longer bonds may be left out. HSE06 often makes so wide a gap too narrow, by a few tenths of an eV or, in the widest, by over 2 eV, so levels may lie further from one edge or both than is given, and one just inside the true gap may be missed. The edges' error also passes into the formation energies of charged states, and of those with a shallow or localised carrier.", "The remaining notes are on the crystal's structure and ground state.", "The gap in r²SCAN is typically 20 to 30% too narrow, by our tests."], "caution": "The crystal's structure or ground state is in some doubt; see the notes after the results.", "values": {"host_band_gap_eV": 4.05, "stable_charges": [1, -1], "transition_levels": [{"charges": "+1/-1", "above_valence_band_eV": 2.37, "below_conduction_band_eV": 1.69}], "formation_energy_with_fermi_level_at_valence_band_top_eV": {"+1": -0.41, "0": 2.54, "-1": 4.32}, "formation_energy_with_fermi_level_in_mid_gap_eV": 1.62, "growth_for_these_energies": {"favours_the_defect": "most", "chemical_potentials_from_elements_at_0_K_eV": {"H": -0.71}, "in_equilibrium_with": ["H₂ gas at 1000 K and 1 bar"]}, "opposite_growth": {"chemical_potentials_from_elements_at_0_K_eV": {"H": -1.01}, "in_equilibrium_with": ["elemental Ca"], "adds_to_formation_energy_eV": 0.3}}, "structure": {"cell": {"a": 5.888, "b": 3.555, "c": 6.759}, "sites": [["Ca", "4c", 0.2392, 0.25, 0.1111], ["H", "4c", 0.3557, 0.25, 0.4278], ["H", "4c", 0.4737, 0.25, 0.8238]], "relaxed_in": "r²SCAN", "starting_structure": "a measured one from the Crystallography Open Database"}, "ground_state": {"method": "r²SCAN", "program": "our DFT code", "energy_above_hull_meV_per_atom": 0, "magnetic_order": "none"}, "notes_on_the_results": {"notes": ["Aligned by the mean electrostatic potential, HSE06's valence-band top lies 0.34 eV below r²SCAN's, and its conduction-band bottom 0.21 eV above r²SCAN's, whose gap is 3.50 eV with the supercell's settings. Unless it is said below, a deep level stays put while those edges move, so its depth changes by that edge's shift.", "The level (+1/−1) takes more than one electron at once (negative U), and there the charge 0 lies 0.58 eV higher.", "At a charge of −1, it has 4 H at 1.92 to 2.26 Å and 4 Ca at 2.08 to 2.23 Å. At a charge of +1, it has 1 H at 0.81 Å.", "H₂ is taken as no richer than at 1000 K and 1 bar, and all else is at 0 K. With the Fermi level less than 0.41 eV above the valence-band top its energy is below zero, so it would form until it had pushed the Fermi level back.", "The remaining notes are on the crystal's structure and ground state.", "Only estimates put some other structures of this formula higher, so one may still be lower. They rest partly on a stored DFT result in VASP's r²SCAN, shifted by a fit to the scale of our DFT code's r²SCAN, and partly on a structure that a learned potential relaxed, and DFT didn't."]}, "run_times": {"this_property": ["Our DFT code, r²SCAN single point (12 atoms, 60 k-points): 5 s on 4 vCPUs (AMD EPYC).", "Our DFT code, HSE06 single point with band energies (12 atoms, 54 k-points, bands at 5 k-points): 27 s on 16 vCPUs (AMD EPYC).", "Our DFT code, r²SCAN single point with band energies (12 atoms, 160 k-points, bands at 4 k-points): 8 s on 4 vCPUs (AMD EPYC).", "Our DFT code, r²SCAN DFPT Γ-point phonons, permittivity and Born charges with their ground state (12 atoms, 60 k-points, further k-points of its own for the field's response): 12 s on 16 vCPUs (AMD EPYC).", "pydefect, finite-size charge corrections, 14 runs: 2 to 4 s each on 4 vCPUs (AMD EPYC), summing to 39 s.", "Its runs, timed or not, include those on the perfect crystal, and any on an element, but not those behind its hull of competing phases."]}}